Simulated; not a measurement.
{"formula": "In2Si2O7", "space_group": "Fd-3m", "property": "Seebeck coefficient against doping and temperature", "of": {"carriers": "holes"}, "method": {"name": "Boltzmann equation at a constant relaxation time, on r²SCAN's bands with spin–orbit coupling", "program": "The DFT code and BoltzTraP2 26.3.1"}, "notes": ["BoltzTraP2 interpolated the bands from 64 k-points that symmetry leaves distinct, and misses further points near the edges by about 2 meV.", "Each mass is that of one parabolic band with as many holes and the same conductivity or Seebeck coefficient.", "While one sign of carrier conducts, the coefficient depends on how the relaxation time changes with energy, and not on its length. The second set of values has scattering in proportion to the density of states, which in doped crystals missed measurements by more, nearly always falling short, and sometimes had the wrong sign.", "Doping only moves the Fermi level in the static crystal's bands, which is crude at 10²¹ per cm³. Phonon drag and polarons are left out, and whether the crystal can be so doped or so heated isn't calculated.", "The remaining notes are on the crystal's structure and ground state.", "A real form can lie above another if it is made at high pressure or temperature. DFT can also misrank two forms, as r²SCAN puts rutile above anatase, and hcp Co above bcc.", "The gap in r²SCAN is typically 20 to 30% too narrow, by our tests."], "caution": "Some of these results are doubtful; see the notes after them.", "values": {"net_doping_per_cm3": [1e+18, 1e+19, 1e+20, 1e+21], "seebeck_coefficient_microvolt_per_K": {"300 K": [780, 582, 384, 191], "600 K": [833, 634, 436, 237], "900 K": [851, 653, 454, 254]}, "seebeck_coefficient_with_scattering_by_density_of_states_microvolt_per_K": {"300 K": [749, 551, 355, 182], "600 K": [840, 642, 444, 249], "900 K": [864, 665, 467, 268]}, "conductivity_over_relaxation_time_1e18_per_ohm_m_s": {"300 K": [0.0086, 0.086, 0.86, 8.0], "600 K": [0.0072, 0.072, 0.71, 6.9], "900 K": [0.0063, 0.063, 0.63, 6.1]}, "fermi_level_below_the_valence_band_top_eV": {"300 K": [-0.18, -0.12, -0.06, 0.01], "600 K": [-0.4, -0.28, -0.16, -0.03], "900 K": [-0.64, -0.46, -0.28, -0.09]}, "conductivity_mass_in_electron_masses": {"300 K": [3.3, 3.3, 3.3, 3.5], "600 K": [3.9, 3.9, 3.9, 4.1], "900 K": [4.5, 4.5, 4.5, 4.6]}, "seebeck_mass_in_electron_masses": {"300 K": [9.2, 9.2, 9.2, 8.9], "600 K": [6.9, 6.9, 6.9, 6.6], "900 K": [5.3, 5.3, 5.3, 5.0]}, "highest_power_factor_over_relaxation_time_1e10_W_per_m_K2_s": {"300 K": 29, "600 K": 39, "900 K": 39}, "doping_at_that_power_factor_per_cm3": {"300 K": 1e+21, "600 K": 1e+21, "900 K": 1e+21}, "seebeck_coefficient_at_that_power_factor_microvolt_per_K": {"300 K": 191, "600 K": 237, "900 K": 254}, "gap_of_these_bands_eV": 2.67}, "structure": {"origin_choice": 2, "cell": {"a": 9.432}, "sites": [["In", "16c", 0, 0, 0], ["Si", "16d", 0.5, 0.5, 0.5], ["O", "8a", 0.125, 0.125, 0.125], ["O", "48f", 0.4289, 0.125, 0.125]], "relaxed_in": "r²SCAN", "starting_structure": "a measured one from the Crystallography Open Database"}, "ground_state": {"method": "r²SCAN", "program": "dft", "energy_above_hull_meV_per_atom": 113, "magnetic_order": "none"}, "notes_on_the_results": {"notes": ["The bands have a gap of 2.67 eV, against a gap of 2.67 eV without spin–orbit coupling.", "Within 0.3 eV of their top, the valence bands have maxima at X (3 valleys, shared by 2 bands). Valleys with a barrier of under 15 meV between them count as one.", "The highest power factor is sought among the dopings of 10¹⁷ to 10²¹ per cm³ that give the coefficient the carriers' own sign, and leave the Fermi level within 0.5 eV of the gap. At 300, 600 and 900 K it is still rising at one of those limits.", "The remaining notes are on the crystal's structure and ground state.", "The crystal lies 113 meV per atom above another structure of this formula, a measured one (COD 8101227) in space group C2/m."], "on_the_method": {"known_error": "In our only tests with gaps over 1 eV in r²SCAN, on three oxides and TiCoSb, whose gaps reach 2.2 eV, it fell short of all 14 measured coefficients, typically by a third."}}, "run_times": {"this_property": ["r²SCAN+SOC single point with band energies, 3 runs (22 atoms, 4×4×4 k-mesh): from 10 s (bands at 16 k-points) to 22 s (bands at 72 k-points) on 16 vCPUs (AMD EPYC), summing to 44 s.", "BoltzTraP2, band interpolation and Boltzmann transport (22 atoms, 11 bands, 64 irreducible k-points): 5 s on 4 vCPUs (Intel Xeon).", "BoltzTraP2, band interpolation and search for valleys (22 atoms, 11 bands, 64 irreducible k-points): 2 s on 4 vCPUs (Intel Xeon).", "Together these used 12 vCPU-minutes."]}}